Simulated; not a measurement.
{"formula": "Bi2Te3", "space_group": "R3m", "property": "large polarons", "method": {"name": "r²SCAN+rVV10, by Fröhlich's model and Feynman's solution of it, from the band masses, the Born charges and the vibrations at Γ, with the response to a field in r²SCAN", "program": "dft", "known_error": "In our tests on six simple semiconductors and halides, the electrons' coupling lay within 20% of the value that follows from measurements in five (listed by Devreese, arXiv:cond-mat/0004497) and was half of it in CuCl (whose measured phonon we took from memory), and holes, edges of d or f bands and compounds of Pb, Bi or Po weren't tested."}, "notes": ["Spin–orbit coupling is left out. Where the edge is made of the p, d or f levels of Bi or Te, it can change a mass severalfold, and the other values change with the mass.", "Masses are in electron masses, at the polar phonons' energy from each band edge, and α is the Fröhlich coupling. The model leaves out short-range forces, which can trap a carrier whatever its α.", "The remaining notes are on the crystal's structure and ground state.", "The ground state's two gaps alone don't show whether spin–orbit coupling has inverted the bands.", "Without spin–orbit coupling, the gap in r²SCAN+rVV10 of a compound of Pb, Bi or Po can be far wider than the real one, as it is in PbTe and Bi₂Te₃.", "With spin–orbit coupling a gap in r²SCAN+rVV10 is usually too narrow, unless the bands are inverted, so it needn't be nearer the real one than the gap without."], "caution": "Some of these results are doubtful; see the notes after them.", "structure": {"cell": {"a": 4.371, "c": 32.135}, "sites": [["Bi", "3a", 0, 0, 0], ["Bi", "3a", 0, 0, 0.13], ["Te", "3a", 0, 0, 0.2799], ["Te", "3a", 0, 0, 0.5169], ["Te", "3a", 0, 0, 0.7318]], "relaxed_in": "r²SCAN+rVV10", "starting_structure": "a calculated one from the Alexandria database"}, "values": {"electron_frohlich_coupling": 0.278, "electron_polaron_binding_meV": 4.1, "electron_polaron_mass_m_e": 0.12, "hole_frohlich_coupling": 0.379, "hole_polaron_binding_meV": 5.6, "hole_polaron_mass_m_e": 0.23, "mean_longitudinal_polar_phonon_meV": 15}, "ground_state": {"method": "r²SCAN+rVV10", "program": "dft", "energy_above_hull_meV_per_atom": 10, "magnetic_order": "none"}, "notes_on_the_results": {"notes": ["ε∞ is 19.05 and ε₀ is 40.6, and 1/ε∞ − 1/ε₀, as a mean over directions, is 0.0265. The longitudinal polar modes that screen most lie between 12 and 18 meV.", "Electrons, at Γ: the conductivity mass is 0.12, and α uses ⟨√m⟩² = 0.12. Summed over the polar modes, α is 0.28, and with a mean phonon of 15 meV the length √(ħ/2mω) is 45.9 Å. The polaron is bound by 4.1 meV, and its mass is 0.12. With the band's anisotropy, the coupling is taken to add to the polaron's mass as α = 0.31 would in a round band.", "Holes, at Γ: the conductivity mass is 0.22, and α uses ⟨√m⟩² = 0.22. Summed over the polar modes, α is 0.38, and with a mean phonon of 15 meV the length √(ħ/2mω) is 34.2 Å. The polaron is bound by 5.6 meV, and its mass is 0.23.", "With so narrow a calculated gap, ε∞ and a light band's mass can be far off, and the polarons' values with them.", "Spin–orbit coupling more than halves the gap in r²SCAN+rVV10, so these values, which leave it out, may be far off.", "The remaining notes are on the crystal's structure and ground state.", "The crystal lies 10 meV per atom above another structure of this formula, a measured one (COD 9012064) in space group R-3m."]}, "run_times": {"this_property": ["r²SCAN+rVV10 finite-difference Γ-point phonons with their ground state (5 atoms, 338 k-points): 4.1 min on 16 vCPUs (AMD EPYC).", "r²SCAN DFPT permittivity and Born charges with their ground state (5 atoms, 338 k-points, 2,704-point k-mesh for the field's response in a reduced basis): 24 min on 16 vCPUs (AMD EPYC).", "r²SCAN+rVV10 single point with band energies (5 atoms, 144 k-points, bands at 56 k-points): 13 s on 4 vCPUs (AMD EPYC).", "Together these used 7.6 vCPU-hours."]}}